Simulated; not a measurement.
{"formula": "CuMn2O6", "space_group": "P-31m", "property": "orbital make-up of the electronic states", "method": {"name": "r²SCAN+U+rVV10 (U = 3 eV on Cu and 1.7 eV on Mn), with Löwdin's projections of the states", "program": "our DFT code", "known_error": "In our tests on eleven compounds of Cr to Ni, VASP's U, which acts on other orbitals than our DFT code's, gave the d states 1 to 9 points more of the valence edge, in one made the lowest empty state another band's, and moved the d states' centre up by up to 0.4 eV and the anion's p down by up to 0.6 in the five where those were compared, while another choice of orbitals often changes a share by 10 to 60% of itself."}, "notes": ["Our DFT code projects the states on free atoms' orbitals, made orthogonal by Löwdin's method, and our own script averages over energy, so counts and shares are approximate.", "A shell's centre is the mean energy of the middle 80% of its filled states, over all its element's atoms, and its marks are the means around their 10% and 90% points. Its count includes its share of the bonds, so a formally empty shell has one too.", "What a shell has below the lowest energy that is counted, as in the 2s bands of N, O and F, is left out, so its count can be short.", "Energies are from the Fermi level, and states are counted down to −12 eV. A shell may have gaps between its marks, so its centre is a mean and needn't be a level. Weight in a distant band can pull a mark far out, and the centre too.", "The U lowers the filled states of the shell that it acts on and raises the empty ones, so these figures depend on its size.", "Densities of states are of both spins, and are converged to about 5%, except beside narrow peaks and in dips. Those at the Fermi level are averaged over about 0.1 eV, so beside a steep edge they take in its tail.", "The rest of the states lies in shells that aren't named, such as most elements' outer s, or in no orbital, as between the atoms. Most metals' empty p shells aren't projected on, so their neighbours' counts and shares take in part of that weight.", "The remaining notes are on the crystal's structure and ground state.", "r²SCAN+U+rVV10 can choose the wrong magnetic order, or give one to a crystal that really has none."], "caution": "The crystal's structure or ground state is in some doubt; see the notes after the results.", "values": {"filled_shells": {"Cu 3d": {"electrons_per_atom": 9.0, "centre_eV": -4.32, "lower_mark_eV": -6.2, "upper_mark_eV": -1.8}, "Mn 3d": {"electrons_per_atom": 4.8, "centre_eV": -3.92, "lower_mark_eV": -6.0, "upper_mark_eV": -1.3}, "O 2p": {"electrons_per_atom": 4.8, "centre_eV": -2.89, "lower_mark_eV": -5.6, "upper_mark_eV": -0.6}}, "states_at_the_fermi_level_per_eV_per_atom": 0.21, "mean_states_per_eV_per_atom_in_ranges_from_the_fermi_level": {"−1.5 to 0 eV": 0.76, "−0.3 to 0 eV": 0.35, "0 to 0.3 eV": 0.21, "0 to 1.5 eV": 0.076}, "shares_at_the_fermi_level_percent": {"O 2p": 81, "Mn 3d": 11, "Cu 3d": 5, "the rest": 3}, "states_at_the_fermi_level_per_eV_per_atom_of_its_element": {"Cu 3d": 0.089, "Mn 3d": 0.1, "O 2p": 0.25}}, "structure": {"cell": {"a": 5.019, "c": 4.151}, "sites": [["Cu", "1a", 0, 0, 0], ["Mn", "2c", "1/3", "2/3", 0], ["O", "6k", 0.3453, 0, 0.2281]], "relaxed_in": "r²SCAN+U+rVV10 (U = 3 eV on Cu and 1.7 eV on Mn)", "starting_structure": "a calculated one from the Alexandria database"}, "ground_state": {"method": "r²SCAN+U+rVV10", "program": "our DFT code", "energy_above_hull_meV_per_atom": 223, "magnetic_order": "ferrimagnetic"}, "notes_on_the_results": {"notes": ["Within 1.5 eV of the Fermi level the density of states, per eV and atom and averaged over about 0.1 eV, is highest (1.06) at −1.35 eV. Unaveraged, it is under 0.002, as in a gap or a very light band, from about +0.68 to +1.43 eV.", "The remaining notes are on the crystal's structure and ground state.", "The electrons with a U may settle in several states, and this is the lowest that a search found in this cell.", "The crystal comes out as a metal with its U, which suits insulators: a U favours moments, and an order of charges or orbitals that would open a gap can be missed."]}, "run_times": {"this_property": ["Our DFT code, r²SCAN+U+rVV10 single point with density of states (9 atoms, 576 k-points, 3,600-point k-mesh for the density of states, spin-polarised): 29 s on 16 vCPUs (AMD EPYC)."]}}